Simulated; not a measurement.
{"formula": "Y3Ni2Ge3", "space_group": "Cmcm", "property": "orbital make-up of the electronic states", "method": {"name": "r²SCAN, with Löwdin's projections of the states", "program": "our DFT code", "known_error": "In our tests on 61 crystals, our DFT code and VASP agreed within 0.05 eV on a centre and 1 point on a share nine times in ten, but another choice of orbitals often changes a share by 10 to 60% of itself, and typically moves a centre by 0.1 eV, or by 0.3 for an early metal's d and 0.7 for a metal's p."}, "notes": ["Our DFT code projects the states on free atoms' orbitals, made orthogonal by Löwdin's method, and our own script averages over energy, so counts and shares are approximate.", "A shell's centre is the mean energy of the middle 80% of its filled states, over all its element's atoms, and its marks are the means around their 10% and 90% points. Its count includes its share of the bonds, so a formally empty shell has one too.", "Energies are from the Fermi level, and states are counted down to −12 eV, or −17 for Y 4d, Ge 4s and Ge 4p. A shell may have gaps between its marks, so its centre is a mean and needn't be a level. Weight in a distant band can pull a mark far out, and the centre too.", "Densities of states are of both spins, and are converged to about 5%, except beside narrow peaks and in dips. Those at the Fermi level are averaged over about 0.1 eV, so beside a steep edge they take in its tail.", "The rest of the states lies in shells that aren't named, such as most elements' outer s, or in no orbital, as between the atoms. Most metals' empty p shells aren't projected on, so their neighbours' counts and shares take in part of that weight.", "The d shell of Y is wide enough to take in part of the neighbours' states, so its weight in the filled states and at the Fermi level can be too high."], "values": {"filled_shells": {"Y 4d": {"electrons_per_atom": 2.1, "centre_eV": -2.53, "lower_mark_eV": -7.5, "upper_mark_eV": -0.5}, "Ni 3d": {"electrons_per_atom": 8.9, "centre_eV": -1.97, "lower_mark_eV": -3.1, "upper_mark_eV": -1.0}, "Ge 4s": {"electrons_per_atom": 1.4, "centre_eV": -8.89, "lower_mark_eV": -10.3, "upper_mark_eV": -5.5}, "Ge 4p": {"electrons_per_atom": 3.1, "centre_eV": -2.82, "lower_mark_eV": -5.0, "upper_mark_eV": -0.8}}, "states_at_the_fermi_level_per_eV_per_atom": 0.3, "mean_states_per_eV_per_atom_in_ranges_from_the_fermi_level": {"−1.5 to 0 eV": 0.76, "−0.3 to 0 eV": 0.37, "0 to 0.3 eV": 0.31, "0 to 1.5 eV": 0.49}, "shares_at_the_fermi_level_percent": {"Y 4d": 43, "Ni 3d": 27, "Ge 4p": 23, "Ge 4s": 2, "the rest": 5}, "states_at_the_fermi_level_per_eV_per_atom_of_its_element": {"Y 4d": 0.35, "Ni 3d": 0.33, "Ge 4s": 0.012, "Ge 4p": 0.19}}, "structure": {"cell": {"a": 4.186, "b": 10.305, "c": 14.079}, "sites": [["Y", "4c", 0, 0.132, 0.25], ["Y", "8f", 0, 0.4101, 0.1082], ["Ni", "8f", 0, 0.2997, 0.5995], ["Ge", "4c", 0, 0.8328, 0.25], ["Ge", "8f", 0, 0.1238, 0.0385]], "relaxed_in": "r²SCAN", "starting_structure": "a calculated one from the Materials Cloud three-dimensional crystals database, as copied in the data set Massive Atomic Diversity"}, "ground_state": {"method": "r²SCAN", "program": "our DFT code", "energy_above_hull_meV_per_atom": 0, "magnetic_order": "none"}, "notes_on_the_results": {"notes": ["Within 1.5 eV of the Fermi level the density of states, per eV and atom and averaged over about 0.1 eV, is highest (1.46) at the lower end of that range. Within 1.5 eV of the Fermi level it is lowest (0.17) at +1.20 eV."]}, "run_times": {"this_property": ["Our DFT code, r²SCAN single point with density of states (16 atoms, 243 k-points, 1,445-point k-mesh for the density of states): 59 s on 16 vCPUs (AMD EPYC)."]}}